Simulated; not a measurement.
{"formula": "YZrZn4", "space_group": "F-43m", "property": "magnetic ground state among collinear orders", "method": {"name": "r²SCAN", "program": "dft", "known_error": "On metals with no moment on V to Ni or in an f shell in our tests, it told rightly whether a magnet has a net moment or is an antiferromagnet in 4 of 7, gave moments to 7 of 18 that have no magnetic order, and made weak magnets' moments several times too large. Its competing phases and elements may have used any of our builds. Put on one zero, their energies agreed within 0.13 meV per atom in nine of ten, but about one magnetic run in fifty ended in another state."}, "notes": ["The moments are spins alone, and a site's is that within a sphere whose radius is about 0.4 of its atom's shortest bond.", "The polarisation is averaged over about 0.1 eV.", "r²SCAN can give a metal moments that are too large, or that the real one lacks, and can choose the wrong order."], "caution": "Some of these results are doubtful; see the notes after them.", "structure": {"cell": {"a": 7.527}, "sites": [["Y", "4a", 0, 0, 0], ["Zr", "4c", 0.25, 0.25, 0.25], ["Zn", "16e", 0.6242, 0.6242, 0.6242]], "relaxed_in": "r²SCAN", "starting_structure": "a calculated one from the Alexandria database"}, "values": {"magnetic_order": "ferromagnetic", "kind_of_order_is_decided_in_this_method": false, "net_moment_μB_per_formula_unit": 1.88, "magnetisation_T": 0.21, "site_moments_μB": {"Y": 0.32, "Zr": 0.75}, "spin_polarisation_at_fermi_level_percent": 47, "list_of_orders": [{"order": "parallel spins", "energy_meV_per_magnetic_atom": 0}, {"order": "spins opposed in 1/4 of the Y–Zr pairs at 3.26 Å and half of the Zr–Zr pairs at 5.32 Å", "energy_meV_per_magnetic_atom": 9.8}, {"order": "spins opposed in half of the Zr–Zr pairs at 5.32 Å (0.1 μB on Y)", "energy_meV_per_magnetic_atom": 12.1}]}, "ground_state": {"method": "r²SCAN", "program": "dft", "energy_above_hull_meV_per_atom": 92}, "notes_on_the_results": {"notes": ["By their coarse meshes of k-points, the list's energies can be several meV off.", "The magnetic order is undecided, since the lowest states are too close to rank with confidence. One of them has opposed spins and no net moment, and the values are for another.", "This is the lowest state found from eight collinear starts. The list's distances and energies, per Zr, are from rougher runs with fewer k-points, on the structure relaxed from parallel spins. With the two compared states relaxed and with the full k-points, the best other state lies 0.7 meV per Zr higher. The list leaves out further states, from +12.6 up."]}}